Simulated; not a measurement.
{"formula": "Li2VBr4", "space_group": "Cmmm", "property": "altermagnetism and spin splitting", "method": {"name": "r²SCAN+U (U = 1 eV on V)", "program": "dft", "known_error": "Its classing of a given order agreed with a second analysis for all 137 antiferromagnets in our tests, so it is as sure as the calculated order and structure."}, "notes": ["The remaining notes are on the crystal's structure and ground state.", "In our tests on five chlorides and bromides, the gap in r²SCAN with a U was up to 1.5 eV too narrow.", "r²SCAN+U can choose the wrong magnetic order, or give one to a crystal that really has none."], "caution": "The crystal's structure or ground state is in some doubt; see the notes after the results.", "structure": {"cell": {"a": 7.783, "b": 10.997, "c": 3.834}, "sites": [["Li", "4e", 0.25, 0.25, 0], ["V", "2c", 0.5, 0, 0.5], ["Br", "4g", 0.2622, 0, 0], ["Br", "4j", 0, 0.2584, 0.5]], "relaxed_in": "r²SCAN+U (U = 1 eV on V)", "starting_structure": "a calculated one, made by putting other elements into a structure from the Materials Project or the Crystallography Open Database and relaxing it with the learned potential PET-OMat"}, "values": {"is_altermagnet": false, "largest_spin_moment_within_a_sphere_μB": 2.59}, "ground_state": {"method": "r²SCAN+U", "program": "dft", "energy_above_hull_meV_per_atom": 3, "magnetic_order": "antiferromagnetic"}, "notes_on_the_results": {"notes": ["In the calculated order, spins are opposed in all of the V–V pairs at 3.83 Å. The real crystal's pattern can be another.", "It isn't an altermagnet, since a translation takes one spin's atoms to the other's, which makes the two spins' bands the same at every k-point. None of the orders that were searched is one.", "The remaining notes are on the crystal's structure and ground state.", "Learned potentials relaxed some other structures of this formula and put them higher, and DFT didn't calculate them, so one may still be lower."]}}